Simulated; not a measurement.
{"formula": "NiSn(SO4)2", "space_group": "C2/m", "property": "lattice thermal conductivity", "of": {"temperature_K": 300}, "method": {"name": "harmonic phonons by finite displacements in r²SCAN+U", "program": "Our DFT code for the forces and phonopy 4.13 for the interpolation, with our own scripts for the force constants and sums", "known_error": "In our tests of r²SCAN, 11 of 136 crystals with a measured structure had an imaginary mode, and in 7 crystals whose lowest mode was at 20i to 73i cm⁻¹, VASP's lay within 9 cm⁻¹ of it."}, "notes": ["Its magnetic state has less symmetry than its space group, as has any distortion that comes with it, which can split modes, and where it makes two kinds of one named point, the softer is listed.", "Wavevectors q are in the reciprocal axes of the conventional cell.", "The values leave out spin–orbit coupling.", "The remaining notes are on the crystal's structure and ground state.", "In our tests on oxides of divalent Mn or Ni, the gap in r²SCAN with a U was mostly too narrow, by up to 1.8 eV.", "r²SCAN+U can choose the wrong magnetic order, or give one to a crystal that really has none."], "structure": {"cell": {"a": 8.059, "b": 5.218, "c": 7.318, "beta": 93.63}, "sites": [["Ni", "2a", 0, 0, 0], ["Sn", "2c", 0, 0, 0.5], ["S", "4i", 0.3684, 0, 0.2169], ["O", "4i", 0.246, 0, 0.0626], ["O", "4i", 0.2982, 0, 0.3986], ["O", "8j", 0.0235, 0.2671, 0.7923]], "relaxed_in": "r²SCAN+U (U = 2.4 eV on Ni)", "starting_structure": "a calculated one from the Alexandria database"}, "values": {"conductivity_W_per_m_K": null}, "ground_state": {"method": "r²SCAN+U", "program": "our DFT code", "energy_above_hull_meV_per_atom": 47, "magnetic_order": "antiferromagnetic"}, "notes_on_the_results": {"notes": ["No conductivity was calculated, since the Boltzmann equation needs every phonon to be real.", "There are imaginary modes at 7 of the 8 wavevectors that were calculated. The lowest calculated mode is 73i cm⁻¹ at q = (1/2, 1/2, 0). It has 68% of its kinetic energy on Sn and 28% on O. Sn moves furthest. So the crystal would distort at 0 K, unless zero-point motion prevents it. Heat can make such a structure stable, which harmonic phonons can't show."]}, "run_times": {"this_property": ["Our DFT code, r²SCAN+U single point, 178 runs (spin-polarised): from 10 s (24 atoms, 48 k-points) to 36 s (48 atoms, 24 k-points) on 16 vCPUs, summing to 68 min.", "Our DFT code, PBEsol+U single point (24 atoms, 32 k-points, spin-polarised): 21 s on 4 vCPUs (AMD EPYC).", "Our DFT code, PBEsol+U relaxation, 2 runs (24 atoms, spin-polarised): 15 s (32 k-points, 7 steps) and 27 s (140 k-points, 2 steps) on 16 vCPUs (AMD EPYC).", "Our DFT code, PBEsol+U single point with band energies, 3 runs (24 atoms, 140 k-points, spin-polarised): from 19 s (bands at 15 k-points) to 36 s (bands at 135 k-points) on 16 vCPUs (AMD EPYC), summing to 89 s.", "Our DFT code, PBEsol+U DFPT permittivity and Born charges with their ground state (24 atoms, 32 k-points, further k-points of its own for the field's response, spin-polarised): 38 s on 16 vCPUs (AMD EPYC).", "phonopy, phonon spectrum and thermal properties from given force constants (12 atoms): 6 s on 4 vCPUs (AMD EPYC).", "phonopy, phonon density of states from given force constants (12 atoms): 3 s on 4 vCPUs (AMD EPYC).", "Together these used 19 vCPU-hours."]}}